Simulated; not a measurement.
{"formula": "GeS2", "space_group": "Fdd2", "property": "electric field gradients and quadrupole couplings", "method": {"name": "r²SCAN+rVV10", "program": "dft", "known_error": "In our tests on 74 crystals, 83 quadrupole couplings of various elements lay typically 10% from the measured ones, and within 25% four times in five, though small ones can be far off."}, "notes": ["The gradients are for atoms at rest. Vzz is the tensor's principal value of largest size. A coupling is the size of eQVzz/h, for the isotope's tabulated quadrupole moment Q (Stone, IAEA, INDC(NDS)-0833, 2021). A site's number counts its element's sites in the structure's order.", "The remaining notes are on the crystal's structure and ground state.", "The gap in r²SCAN+rVV10 is typically 20 to 30% too narrow, by our tests."], "values": {"sites": {"Ge1": {"Vzz_1e21_V_per_m2": -2.38, "asymmetry": 0.3, "isotope": "73Ge", "quadrupole_coupling_size_MHz": 11.3, "highest_NQR_line_MHz": 1.87}, "Ge2": {"Vzz_1e21_V_per_m2": -1.26, "asymmetry": 0.62, "isotope": "73Ge", "quadrupole_coupling_size_MHz": 5.97, "highest_NQR_line_MHz": 0.963}, "S1": {"Vzz_1e21_V_per_m2": -18.6, "asymmetry": 0.47, "Vzz_axis": "at 89° to its shortest bond (to Ge)", "isotope": "33S", "quadrupole_coupling_size_MHz": 31.2, "highest_NQR_line_MHz": 16.2}, "S2": {"Vzz_1e21_V_per_m2": -18.9, "asymmetry": 0.44, "Vzz_axis": "at 89° to its shortest bond (to Ge)", "isotope": "33S", "quadrupole_coupling_size_MHz": 31.7, "highest_NQR_line_MHz": 16.4}, "S3": {"Vzz_1e21_V_per_m2": -19.2, "asymmetry": 0.5, "Vzz_axis": "at 88° to its shortest bond (to Ge)", "isotope": "33S", "quadrupole_coupling_size_MHz": 32.3, "highest_NQR_line_MHz": 16.8}}}, "structure": {"cell": {"a": 11.76, "b": 22.523, "c": 6.891}, "sites": [["Ge", "8a", 0, 0, 0], ["Ge", "16b", 0.1241, 0.1124, 0.2663], ["S", "16b", 0.0498, 0.4258, 0.3033], ["S", "16b", 0.0597, 0.3717, 0.8171], ["S", "16b", 0.0908, 0.2712, 0.4115]], "relaxed_in": "r²SCAN+rVV10", "starting_structure": "a calculated one from the Materials Project"}, "ground_state": {"method": "r²SCAN+rVV10", "program": "dft", "energy_above_hull_meV_per_atom": 7, "magnetic_order": "none"}, "notes_on_the_results": {"notes": ["By Löwdin's projections, S1's p orbital along the axis of Vzz holds 1.81 electrons, and the two across it 1.34 each on average; S2's p orbital along the axis of Vzz holds 1.81 electrons, and the two across it 1.33 each on average; S3's p orbital along the axis of Vzz holds 1.82 electrons, and the two across it 1.33 each on average. These counts move charge from anions to cations, so they compare only between sites with like neighbours, and to about 0.03 electron. They can explain a change of tens of percent in a gradient, but no smaller one.", "The remaining notes are on the crystal's structure and ground state.", "The crystal lies 7 meV per atom above another structure of this formula, a measured one (COD 1528803) in space group I-42d."]}, "run_times": {"this_property": ["r²SCAN+rVV10 single point with electric field gradients (18 atoms, 96 k-points): 13 s on 16 vCPUs (AMD EPYC).", "r²SCAN+rVV10 single point (18 atoms, 96 k-points): 15 s on 16 vCPUs (AMD EPYC).", "Together these used 7.5 vCPU-minutes."]}}